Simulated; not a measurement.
{"formula": "FeWO4Cl", "space_group": "P4/nmm", "property": "band gap and magnetic moments under pressure", "method": {"name": "r²SCAN+U+rVV10 (U = 2.5 eV on Fe and 3 eV on W), from cells of slightly less and more volume with the shape and atoms relaxed, at 0 K", "program": "dft", "known_error": "In our tests of r²SCAN on nine mostly stiff crystals without moments, the gap's dE/d ln V was on average 1.0 eV from the measured one and its dE/dP 7 meV per GPa, though a soft crystal's error per GPa can be many times that, and those tests say nothing of a magnet's slopes."}, "notes": ["The slopes leave out spin–orbit coupling, which can change them.", "The remaining notes are on the crystal's structure and ground state.", "In our tests on oxides, the gap in r²SCAN with a U missed measured ones by 0.5 eV on average, and was about as often too wide as too narrow.", "r²SCAN+U+rVV10 can choose the wrong magnetic order, or give one to a crystal that really has none."], "caution": "Some of these results are doubtful; see the notes after them.", "values": {"gap_slope_with_pressure_meV_per_GPa": null, "gap_slope_with_log_volume_eV": null, "least_direct_gap_slope_with_log_volume_eV": null, "log_moment_slope_with_log_volume": 0.28, "hydrostatic_bulk_modulus_GPa": 29.7}, "structure": {"origin_choice": 2, "cell": {"a": 6.731, "c": 5.054}, "sites": [["Fe", "2c", 0.25, 0.25, 0.2647], ["W", "2a", 0.75, 0.25, 0], ["O", "8i", 0.25, 0.5374, 0.2076], ["Cl", "2c", 0.25, 0.25, 0.7144]], "relaxed_in": "r²SCAN+U+rVV10 (U = 2.5 eV on Fe and 3 eV on W)", "starting_structure": "a calculated one from the Materials Project"}, "ground_state": {"method": "r²SCAN+U+rVV10", "program": "dft", "energy_above_hull_meV_per_atom": 53, "band_gap_eV": 2.71, "band_gap_with_spin_orbit_eV": 2.68, "magnetic_order": "antiferromagnetic"}, "notes_on_the_results": {"notes": ["With 2% less and more volume (steps of 0.02 in ln V), and the shape and atoms relaxed, in the same magnetic order, the pressure changes by +0.70 and −0.49 GPa, which is a bulk modulus of 29.7 GPa. Each 1% of volume changes a by −0.03% and c by 1.06%.", "The r²SCAN+U+rVV10 gap changes by −43 meV when squeezed and by +35 meV when stretched. Those make no single slope. The squeezed side alone gives a dE/d ln V of 2.16 eV and the stretched side 1.76, and neither counts as a result.", "The least direct gap changes by −52 meV when squeezed and by +18 meV when stretched. Those make no single slope. The squeezed side alone gives a dE/d ln V of 2.58 eV and the stretched side 0.92, and neither counts as a result.", "The integral of the spin density's size, which is 0.69 μB per atom, changes by −0.63% when squeezed and by +0.51% when stretched, so d ln m/d ln V is 0.28.", "Its elastic constants give a hydrostatic bulk modulus of 27.7 GPa instead, so the modulus and any slopes are rough.", "The remaining notes are on the crystal's structure and ground state.", "The crystal's strongest bonds, judged by their lengths, formed layers before its relaxation, and now form a three-dimensional network."]}, "run_times": {"this_property": ["r²SCAN+U+rVV10 relaxation in a fixed cell, 8 runs (28 atoms, 96 k-points, spin-polarised): from 30 s (1 step) to 74 s (4 steps) on 16 vCPUs (AMD EPYC), summing to 7.8 min.", "r²SCAN+U+rVV10 single point with band energies, 3 runs (28 atoms, 96 k-points, bands at 42 k-points, spin-polarised): 31 to 40 s each on 16 vCPUs (AMD EPYC), summing to 1.8 min.", "Together these used 2.6 vCPU-hours."]}}